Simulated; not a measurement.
{"formula": "C8H12BrNO3", "space_group": "P1", "property": "band gap under pressure", "method": {"name": "r²SCAN+rVV10, from cells of slightly less and more volume with the shape and atoms relaxed, at 0 K", "program": "dft", "known_error": "In our tests of r²SCAN on nine mostly stiff crystals without moments, the gap's dE/d ln V was on average 1.0 eV from the measured one and its dE/dP 7 meV per GPa, though a soft crystal's error per GPa can be many times that."}, "notes": ["Its molecules, chains or layers are only weakly bound to one another, so the modulus, and any slope per GPa, is rough.", "The remaining notes are on the crystal's structure and ground state.", "In a crystal of molecules, the gap in r²SCAN+rVV10 was typically 35 to 45% narrower than by G₀W₀ in our tests."], "caution": "Some of these results are doubtful; see the notes after them.", "structure": {"cell": {"a": 5.573, "b": 7.359, "c": 12.335, "alpha": 101.53, "beta": 102.06, "gamma": 103.22}, "sites": [["C", "1a", 0, 0, 0], ["C", "1a", -0.0093, 0.4763, 0.6707], ["C", "1a", 0.0681, 0.4826, 0.3929], ["C", "1a", 0.1181, 0.4223, 0.5048], ["C", "1a", 0.1178, 0.104, 0.1235], ["C", "1a", 0.1264, 0.6966, 0.4044], ["C", "1a", 0.1846, 0.4248, 0.7567], ["C", "1a", 0.5233, 0.0228, 0.7862], ["C", "1a", 0.5635, 0.8484, 0.176], ["C", "1a", 0.6246, 0.2937, 0.9662], ["C", "1a", 0.659, 0.1013, 0.9129], ["C", "1a", 0.6874, 0.2689, 0.3936], ["C", "1a", 0.7477, 0.8626, 0.001], ["C", "1a", 0.7838, 0.8441, 0.1237], ["C", "1a", 0.8518, 0.6058, 0.7261], ["C", "1a", 0.8799, 0.2562, 0.4929], ["H", "1a", -0.0122, 0.7415, 0.7798], ["H", "1a", 0.0355, 0.7669, 0.4636], ["H", "1a", 0.0804, 0.7303, 0.3223], ["H", "1a", 0.0885, 0.3412, 0.807], ["H", "1a", 0.1286, 0.9275, 0.9651], ["H", "1a", 0.1641, 0.4159, 0.3341], ["H", "1a", 0.2879, 0.3384, 0.7124], ["H", "1a", 0.286, 0.228, 0.1599], ["H", "1a", 0.2975, 0.3831, 0.5227], ["H", "1a", 0.3208, 0.5566, 0.8151], ["H", "1a", 0.3211, 0.0165, 0.772], ["H", "1a", 0.4218, 0.2832, 0.9538], ["H", "1a", 0.4857, 0.1905, 0.3646], ["H", "1a", 0.4956, 0.9739, 0.1693], ["H", "1a", 0.5387, 0.8778, 0.7543], ["H", "1a", 0.6077, 0.1153, 0.737], ["H", "1a", 0.6105, 0.8374, 0.264], ["H", "1a", 0.7061, 0.4015, 0.9247], ["H", "1a", 0.6942, 0.7224, 0.9385], ["H", "1a", 0.7185, 0.3397, 0.0581], ["H", "1a", 0.7139, 0.6357, 0.6601], ["H", "1a", 0.751, 0.5339, 0.7795], ["H", "1a", 0.8471, 0.7167, 0.1326], ["H", "1a", 0.9167, 0.115, 0.4807], ["O", "1a", 0.0703, 0.0579, 0.2992], ["O", "1a", 0.1097, 0.569, 0.5969], ["O", "1a", 0.5692, 0.9677, 0.9759], ["O", "1a", 0.675, 0.4343, 0.2521], ["O", "1a", 0.8069, 0.3029, 0.5971], ["O", "1a", 0.9266, 0.1161, 0.9275], ["N", "1a", 0.0072, 0.0177, 0.19], ["N", "1a", 0.7854, 0.3907, 0.3405], ["Br", "1a", 0.2759, 0.6212, 0.0914], ["Br", "1a", 0.494, 0.8123, 0.4705]], "relaxed_in": "r²SCAN+rVV10", "starting_structure": "a measured one from the Crystallography Open Database"}, "values": {"gap_slope_with_pressure_meV_per_GPa": -65.5, "gap_slope_with_log_volume_eV": 0.75, "least_direct_gap_slope_with_log_volume_eV": 0.65, "hydrostatic_bulk_modulus_GPa": 11.5}, "ground_state": {"method": "r²SCAN+rVV10", "program": "dft", "energy_above_hull_meV_per_atom": 326, "band_gap_eV": 3.53, "magnetic_order": "none"}, "notes_on_the_results": {"notes": ["With 2% less and more volume (steps of 0.02 in ln V), and the shape and atoms relaxed, the pressure changes by +0.25 and −0.21 GPa, which is a bulk modulus of 11.5 GPa. Each 1% of volume changes a by 0.36%, b by 0.39% and c by 0.29%, and the angles too.", "The r²SCAN+rVV10 gap changes by −17 meV when squeezed and by +13 meV when stretched, so dE/d ln V is 0.75 eV and dE/dP is −65.5 meV per GPa.", "The least direct gap changes by −13 meV when squeezed and by +13 meV when stretched, so its dE/d ln V is 0.65 eV and its dE/dP is −56.2 meV per GPa.", "A slope of under 1 eV in the volume is within the method's error, so even its sign is unsure.", "The remaining notes are on the crystal's structure and ground state.", "Its volume ends 6% smaller than in the measured structure from which it began. The calculation leaves out thermal and zero-point expansion."]}, "run_times": {"this_property": ["r²SCAN+rVV10 relaxation in a fixed cell, 11 runs (50 atoms, 105 k-points): from 45 s (5 steps) to 4.6 min (9 steps) on 16 vCPUs, summing to 20 min.", "r²SCAN+rVV10 single point with band energies, 3 runs (50 atoms, 24 k-points): from 11 s to 22 s (both of those: bands at 42 k-points) on 16 vCPUs (AMD EPYC), summing to 46 s.", "Together these used 5.5 vCPU-hours."]}}